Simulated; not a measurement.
{"formula": "Cs2FeCrS4", "space_group": "Fddd", "property": "relaxed structure and formation energy", "method": {"name": "r²SCAN+rVV10", "program": "dft"}, "notes": ["A learned potential took the relaxation's first steps, and DFT finished it. No distortion of lower symmetry was looked for, except any that an order of spins or orbitals brings, so the crystal may be unstable against one.", "The hull is built from a list of measured and predicted phases of these elements, in the same method. Most of those were relaxed by a learned potential and then loosely by DFT, which in a few left the potential's cell as it was.", "In our tests the cohesive energies of 22 transition metals missed by 0.4 eV per atom on average, and a compound carries its elements' errors in proportion.", "Our list of phases has no other structure of this formula, so none was compared.", "r²SCAN's large moments can open a gap in a chalcogenide or pnictide of Fe, Co or Ni that is really a metal, as FeSe is, though a real gap may also be over twice as wide.", "r²SCAN+rVV10 can choose the wrong magnetic order, or give one to a crystal that really has none."], "caution": "Some of these results are doubtful; see the notes after them.", "structure": {"origin_choice": 2, "cell": {"a": 5.557, "b": 13.699, "c": 24.361}, "sites": [["Cs", "16g", 0.125, 0.125, 0.4483], ["Fe", "8a", 0.125, 0.125, 0.125], ["Cr", "8b", 0.125, 0.125, 0.625], ["S", "32h", 0.1177, 0.285, 0.9251]], "relaxed_in": "r²SCAN+rVV10", "before_relaxation": {"source": "a calculated one from the Alexandria database", "space_group": "Fddd", "origin_choice": 2, "cell": {"a": 5.481, "b": 14.156, "c": 25.062}, "sites": [["Cs", "16g", 0.125, 0.125, 0.4492], ["Fe", "8a", 0.125, 0.125, 0.125], ["Cr", "8b", 0.125, 0.125, 0.625], ["S", "32h", 0.1169, 0.2876, 0.9237]]}}, "values": {"formation_energy_eV_per_atom": -1.164, "energy_above_hull_meV_per_atom": 12, "cohesive_energy_eV_per_atom": 3.98, "band_gap_eV": 0.69, "gap_is_direct": false, "least_direct_gap_eV": 0.87, "density_g_per_cm3": 3.6, "volume_Å3_per_atom": 28.98, "magnetic_order": "antiferromagnetic", "kind_of_order_is_decided_in_this_method": false, "net_moment_μB_per_formula_unit": 0.0, "dimensions_of_bonding": 3, "is_polar": false, "nearest_neighbours_Å": {"Cr–S": 2.2, "Fe–S": 2.25, "Cs–S": 3.55}, "neighbours": {"Cs": "8 S at 3.55 to 3.72 Å", "Fe": "4 S at 2.25 Å and 2 Cr at 2.78 Å [FeS₄ tetrahedron, angles 101 to 114°]", "Cr": "4 S at 2.20 Å and 2 Fe at 2.78 Å [CrS₄ tetrahedron, angles 104 to 112°]", "S": "1 Cr at 2.20 Å, 1 Fe at 2.25 Å (Cr–S–Fe 77°) and 4 Cs at 3.55 to 3.72 Å"}, "lowest_mixture_of_other_formulas": [{"formula": "Cs4Fe2S5", "space_group": "P-1", "share_of_atoms": 0.458, "formation_energy_eV_per_atom": -1.187, "structure_is_by_analogy": true}, {"formula": "CsCr3S5", "space_group": "C2/m", "share_of_atoms": 0.375, "formation_energy_eV_per_atom": -1.2, "structure_is_by_analogy": true}, {"formula": "CsFeS2", "space_group": "Immm", "share_of_atoms": 0.167, "formation_energy_eV_per_atom": -1.096, "structure_is_from": "the Materials Project"}], "energy_above_that_mixture_meV_per_atom": 12}, "notes_on_the_results": {"notes": ["Through its 4 S, Fe shares edges with 2 Cr. Through its 4 S, Cr shares edges with 2 Fe. That count leaves out Cs.", "The formation energy is relative to bcc Cs, ferromagnetic bcc Fe, antiferromagnetic bcc Cr and orthorhombic S₈.", "The relaxed crystal is itself among the listed phases, one from Alexandria.", "The magnetic order is undecided, since the lowest states are too close to rank with confidence.", "The gap depends on the order: in r²SCAN+rVV10 and on the same k-points, another state, with a net moment of 2.0 μB per formula unit, has a gap that is 0.08 eV narrower.", "The band gap is indirect, from a point near k = (0.49, 0.04, 0.09) to the zone-boundary point k = (0, 1, 1). The least direct gap lies at a point near k = (0.48, 0.01, 0.01). Here k is in the reciprocal axes of the conventional cell."], "on_the_method": {"known_error": "On compounds with a large volume per atom in our tests, it missed measured formation enthalpies by 0.06 eV per atom and volumes by 1.7% on average. Its competing phases and elements may have used any of our builds. Put on one zero, their energies agreed within 0.13 meV per atom in nine of ten, but about one magnetic run in fifty ended in another state."}}, "run_times": {"relaxation_and_ground_state": ["The learned potential PET-OMat, first guess at the structure, which DFT may not use (16 atoms): 11 s on 4 vCPUs (AMD EPYC).", "r²SCAN+rVV10 single point, 2 runs (16 atoms): 12 s (48 k-points, light settings) and 29 s (20 k-points, spin-polarised) on 4 vCPUs (AMD EPYC).", "r²SCAN+rVV10 single point, 18 runs (spin-polarised): from 8 s (16 atoms, 48 k-points, light settings) to 36 s (32 atoms, 24 k-points, light settings) on 16 vCPUs, summing to 5.7 min.", "r²SCAN+rVV10 relaxation (16 atoms, 40 k-points, spin-polarised, 5 steps): 29 s on 16 vCPUs (Intel Xeon).", "r²SCAN+rVV10 single point with band energies, 3 runs (16 atoms, 80 k-points, spin-polarised): from 26 s (bands at 22 k-points) to 43 s (bands at 74 k-points) on 16 vCPUs, summing to 1.9 min.", "Together these used 2.2 vCPU-hours."]}}